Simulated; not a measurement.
{"formula": "Sr3CaBi2", "space_group": "Ibam", "property": "relaxed structure and formation energy", "method": {"name": "r²SCAN+rVV10", "program": "dft", "known_error": "On compounds with a large volume per atom in our tests, it missed measured formation enthalpies by 0.06 eV per atom and volumes by 1.7% on average. Its competing phases and elements may have used any of our builds. Put on one zero, their energies agreed within 0.13 meV per atom in nine of ten, but about one magnetic run in fifty ended in another state."}, "notes": ["A learned potential took the relaxation's first steps, and DFT finished it. No distortion of lower symmetry was looked for, except any that an order of spins or orbitals brings, so the crystal may be unstable against one.", "The values with spin–orbit coupling rest on a further run, with no atom moved and the spins started along c. All the others leave it out. In our tests on four compounds of Pb, formation energies lay 0.12 eV per atom below measured enthalpies on average without the coupling, and 0.03 below with it.", "The hull is built from a list of measured and predicted phases of these elements, in the same method. Most of those were relaxed by a learned potential and then loosely by DFT, which in a few left the potential's cell as it was.", "Without spin–orbit coupling, which lowers free atoms of Tl, Pb, Bi and Po, the cohesive energy is too high.", "A label such as Sr1 counts that element's sites, in the structure's order.", "The formation energy is relative to fcc Sr (ferromagnetic in r²SCAN+rVV10, unlike the real metal; the moments lower that metal by about 8 meV per Sr atom), fcc Ca and rhombohedral Bi.", "Our list of phases has no other structure of this formula, so none was compared.", "Its gap is called direct or indirect in the zone of the magnetic cell, which is twice as large as the crystal's primitive cell and folds its bands.", "Its band edges weren't searched for again with spin–orbit coupling, so its gap with that may be too wide. Its two gaps alone don't show whether spin–orbit coupling has inverted the bands.", "Without spin–orbit coupling, the gap in r²SCAN+rVV10 of a compound of Pb, Bi or Po can be far wider than the real one, as it is in PbTe and Bi₂Te₃.", "r²SCAN+rVV10 can choose the wrong magnetic order, or give one to a crystal that really has none."], "values": {"formation_energy_eV_per_atom": -0.922, "energy_above_hull_meV_per_atom": 66, "cohesive_energy_eV_per_atom": 3.11, "band_gap_eV": 0.16, "gap_is_direct": false, "least_direct_gap_eV": 0.5, "density_g_per_cm3": 5.39, "volume_Å3_per_atom": 36.99, "magnetic_order": "antiferromagnetic", "kind_of_order_is_decided_in_this_method": true, "net_moment_μB_per_formula_unit": 0.0, "formation_energy_with_spin_orbit_eV_per_atom": -0.9, "band_gap_with_spin_orbit_eV": 0.1, "dimensions_of_bonding": 3, "is_polar": false, "nearest_neighbours_Å": {"Ca–Bi": 3.44, "Sr–Bi": 3.45}, "neighbours": {"Sr1": "4 Bi at 3.47 Å, 6 Sr (2 at 3.49 and 4 at 4.06 Å) and 2 Ca at 3.50 Å", "Sr2": "5 Bi at 3.45 to 3.65 Å, 2 Ca at 4.04 Å and 6 Sr (2 at 4.06, 2 at 4.39 and 2 at 4.40 Å)", "Ca": "4 Bi at 3.44 Å, 2 Ca at 3.49 Å and 6 Sr (2 at 3.50 and 4 at 4.04 Å)", "Bi": "2 Ca at 3.44 Å and 7 Sr at 3.45 to 3.65 Å"}, "lowest_mixture_of_other_formulas": [{"formula": "SrCaBi", "space_group": "I4/mmm", "share_of_atoms": 0.5, "formation_energy_eV_per_atom": -1.004, "structure_is_from": "our own calculations"}, {"formula": "Sr5Bi3", "space_group": "P6_3/mcm", "share_of_atoms": 0.444, "formation_energy_eV_per_atom": -1.096, "structure_is_from": "the Materials Project"}, {"formula": "Sr", "share_of_atoms": 0.056}], "energy_above_that_mixture_meV_per_atom": 66}, "structure": {"cell": {"a": 7.004, "b": 18.136, "c": 6.989}, "sites": [["Sr", "4a", 0, 0, 0.25], ["Sr", "8j", 0.2461, 0.3233, 0], ["Ca", "4b", 0.5, 0, 0.25], ["Bi", "8j", 0.2452, 0.6332, 0]], "relaxed_in": "r²SCAN+rVV10", "before_relaxation": {"source": "a calculated one from the Alexandria database", "space_group": "Ibam", "cell": {"a": 7.109, "b": 18.253, "c": 7.095}, "sites": [["Sr", "4a", 0, 0, 0.25], ["Sr", "8j", 0.2456, 0.323, 0], ["Ca", "4b", 0.5, 0, 0.25], ["Bi", "8j", 0.2443, 0.6321, 0]]}}, "run_times": {"relaxation_and_ground_state": ["The learned potential PET-MAD, first guess at the structure, which DFT may not use (12 atoms): 11 s on 4 vCPUs (AMD EPYC).", "r²SCAN+rVV10 single point (12 atoms, 24 k-points, spin-polarised): 27 s on 4 vCPUs (Intel Xeon).", "r²SCAN+rVV10 single point, 20 runs (light settings): from 8 s (12 atoms, 120 k-points) to 86 s (24 atoms, 64 k-points, spin-polarised) on 16 vCPUs, summing to 9.1 min.", "r²SCAN+rVV10 relaxation, 3 runs (spin-polarised): from 23 s (12 atoms, 200 k-points, 2 steps) to 56 s (24 atoms, 100 k-points, 4 steps) on 16 vCPUs (AMD EPYC), summing to 2.0 min.", "r²SCAN+rVV10 single point with band energies, 4 runs (24 atoms, spin-polarised): from 24 s (18 k-points, bands at 16 k-points) to 63 s (100 k-points, bands at 39 k-points) on 16 vCPUs (AMD EPYC), summing to 2.8 min.", "r²SCAN+rVV10+SOC single point with band energies (24 atoms, 18 k-points, bands at 16 k-points): 82 s on 16 vCPUs (AMD EPYC).", "Together these used 4.1 vCPU-hours."]}}